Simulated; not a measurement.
{"formula": "ScPd2Si2", "space_group": "P4/nmm", "property": "optical response and colour of a metal", "method": {"name": "r²SCAN", "program": "dft", "known_error": "In our tests on 21 metals, its reflectance near 633 nm missed the measured one by 4 percentage points in the median, but by 19 to 28 in copper, TiN and AuAl₂, and in an earlier test by 38 in VN."}, "notes": ["The spectrum is that of independent particles, without local fields or spin–orbit coupling. The free electrons' damping isn't calculated, but taken as 0.1 eV. The transitions between bands are smeared by 0.1 eV, and their lifetimes, which would smooth peaks and dips, are left out.", "A reflectance is a flat surface's at normal incidence, and the colour is that of its mirror reflection in daylight. They and ε are means over polarisations. The film is free-standing and has that mean ε, and the sunlight is AM1.5G. The sphere is far smaller than the wavelength, and a value for a range is a mean over photon energy. The dip is the lowest clear local minimum from 390 to 750 nm, and its place is only rough.", "The lowest plasmon is taken as the first energy at which ε₁ rises through zero with an ε₂ under 2, or under 5 if that zero is sharp. The strongest peak of energy loss can lie far higher. Over 8 eV ε₁ often grazes zero, so the plasmon can be many eV wide, and another zero could have counted. Its energy hasn't been tested against measurement."], "structure": {"origin_choice": 2, "cell": {"a": 3.948, "c": 10.335}, "sites": [["Sc", "2c", 0.25, 0.25, 0.2426], ["Pd", "2a", 0.75, 0.25, 0], ["Pd", "2c", 0.25, 0.25, 0.6351], ["Si", "2b", 0.75, 0.25, 0.5], ["Si", "2c", 0.25, 0.25, 0.8614]], "relaxed_in": "r²SCAN", "starting_structure": "a guess, made by putting other elements into a known structure and scaling its cell"}, "values": {"unscreened_plasma_energy_of_free_electrons_eV": 4.9, "least_unscreened_plasma_energy_over_polarisations_eV": 4.73, "polarisation_of_plasmon_and_onset": "none, as they are those of the mean ε", "lowest_plasmon_eV": 17.76, "interband_onset_eV": null, "reflectance_percent": {"450 nm": 49, "550 nm": 48, "633 nm": 50, "650 nm": 48}, "permittivity_at_633_nm": {"ε1": 1.7, "ε2": 17}, "dip_in_reflectance": {"wavelength_nm": 500, "reflectance_percent": 45}, "interband_ε2": {"0.5 eV": 44, "0.75 eV": 22, "1 eV": 22, "1.25 eV": 20, "1.5 eV": 17, "2 eV": 16, "3 eV": 13, "5 eV": 6.3}, "colour_CIELAB": {"L*": 75, "a*": 3, "b*": 0, "C*": 3}, "sunlight_absorbed_by_an_opaque_piece_percent": 43, "daylight_through_a_10_nm_film_percent": 29, "width_of_hyperbolic_range_eV": 0.0, "absorption_of_a_small_sphere_in_water_um2_per_um3": {"400 to 700 nm": 17, "700 to 1350 nm": 7.8}, "mean_interband_ε2_from_800_to_2500_nm": 22}, "ground_state": {"method": "r²SCAN", "program": "dft", "energy_above_hull_meV_per_atom": 66, "magnetic_order": "none"}, "notes_on_the_results": {"notes": ["The free electrons' plasma energy is 4.90 eV (5.0 across c and 4.7 along c). The mean ε₁ first rises through zero at 1.76 eV, but with an ε₂ of 13 that is too damped to count as a plasmon. The lowest zero that is sharp, or has little loss, is the plasmon at 17.76 eV.", "Up to 8 eV, the mean ε₂ of the transitions between bands has a local peak of 7.2 at 7.1 eV. It is already over 1 at 0.3 eV, the lowest energy that is looked at, so no onset is given. A clear window, in which it stays under 1 just above the plasmon, is looked for only where the plasmon lies under 5 eV.", "At 633 nm, by axis, ε is 5.4 + 16i across c and −5.5 + 17i along c. Depending on the polarisation, it reflects 46% across c and 58% along c, a contrast of 12 points.", "Between 0.5 and 5 eV, a small sphere of it in water absorbs with its most prominent peak at 1.70 eV, where its cross-section for each volume is 13 μm² per μm³ and ε is 0.98 + 11i for the polarisation that absorbs most. By 5 eV that cross-section has risen further, to 69. The sphere's plasmon needs ε₁ near −3.5 and a small ε₂.", "From 4.55 eV to 6.00 eV, ε₁ is negative for one polarisation and positive for another, and that is the widest of several such stretches. But to count as hyperbolic it has to be larger in size than ε₂ in both, and no such range is 0.05 eV wide. Within that stretch it comes nearest at 5.53 eV, where ε is 0.89 + 5.8i across c and −0.80 + 5.2i along c.", "The remaining notes are on the crystal's structure and ground state.", "The crystal lies 66 meV per atom above another structure of this formula, one built by analogy with a form of LuPd₂Si₂, in space group I4/mmm."]}, "run_times": {"this_property": ["r²SCAN single point with independent-particle optics (10 atoms, 384 k-points, 192-point k-mesh for the optics, 137 bands, k·p interpolation between the k-points): 1.7 min on 4 vCPUs (Intel Xeon)."]}}